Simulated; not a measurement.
{"formula": "BaSrOTe", "space_group": "Cmcm", "property": "orbital make-up of the electronic states", "method": {"name": "r²SCAN+rVV10, with Löwdin's projections of the states", "program": "our DFT code", "known_error": "In our tests on 61 crystals, our DFT code and VASP agreed within 0.05 eV on a centre and 1 point on a share nine times in ten, but another choice of orbitals often changes a share by 10 to 60% of itself, and typically moves a centre by 0.1 eV, or by 0.3 for an early metal's d and 0.7 for a metal's p."}, "notes": ["Our DFT code projects the states on free atoms' orbitals, made orthogonal by Löwdin's method, and our own script averages over energy, so counts and shares are approximate.", "A shell's centre is the mean energy of the middle 80% of its filled states, over all its element's atoms, and its marks are the means around their 10% and 90% points. Its count includes its share of the bonds, so a formally empty shell has one too.", "What a shell has below the lowest energy that is counted, as in the 2s bands of N, O and F, is left out, so its count can be short.", "Energies are from the valence-band top, and states are counted down to −12 eV, or −17 for Ba 5p and Te 5s. A shell may have gaps between its marks, so its centre is a mean and needn't be a level. Weight in a distant band can pull a mark far out, and the centre too.", "The shares of the highest filled and the lowest empty state are means over any states that are degenerate with them. Those within 0.3 eV can differ, since a flatter band nearby can outweigh that state.", "The rest of the states lies in shells that aren't named, such as most elements' outer s, or in no orbital, as between the atoms. At the lowest empty state it is so large that the named shells are a poor description. Most metals' empty p shells aren't projected on, so their neighbours' counts and shares take in part of that weight.", "The empty d shells of Ba and Sr are projected on for the shares, and not for the counts.", "The d shells of Ba and Sr are wide enough to take in part of the neighbours' states, so their weight in the filled states can be too high.", "These states are calculated without spin–orbit coupling, which would split Ba 5p and Te 5p.", "The remaining notes are on the crystal's structure and ground state.", "The gap in r²SCAN+rVV10 is typically 20 to 30% too narrow, by our tests."], "structure": {"cell": {"a": 4.481, "b": 14.942, "c": 7.255}, "sites": [["Ba", "4c", 0, 0.3135, 0.25], ["Sr", "4a", 0, 0, 0], ["O", "4c", 0, 0.894, 0.25], ["Te", "4c", 0, 0.6205, 0.25]], "relaxed_in": "r²SCAN+rVV10", "starting_structure": "a calculated one from the Open Quantum Materials Database"}, "values": {"filled_shells": {"Ba 5p": {"electrons_per_atom": 5.9, "centre_eV": -12.0, "lower_mark_eV": -12.3, "upper_mark_eV": -11.3}, "O 2p": {"electrons_per_atom": 5.4, "centre_eV": -1.4, "lower_mark_eV": -2.1, "upper_mark_eV": -0.7}, "Te 5s": {"electrons_per_atom": 1.8, "centre_eV": -9.66, "lower_mark_eV": -10.1, "upper_mark_eV": -9.6}, "Te 5p": {"electrons_per_atom": 5.3, "centre_eV": -1.31, "lower_mark_eV": -2.1, "upper_mark_eV": -0.6}}, "shares_within_0.3_eV_of_the_valence_band_top_percent": {"Te 5p": 83, "O 2p": 9, "Sr 4d": 4, "Ba 5d": 2, "the rest": 2}, "shares_within_0.3_eV_of_the_conduction_band_bottom_percent": {"Ba 5d": 51, "Sr 4d": 31, "Te 5p": 2, "Te 5s": 2, "O 2p": 1, "the rest": 14}, "shares_of_the_highest_filled_state_percent": {"Te 5p": 85, "O 2p": 13, "the rest": 2}, "shares_of_the_lowest_empty_state_percent": {"Sr 4d": 39, "Te 5s": 10, "Ba 5d": 8, "the rest": 43}}, "ground_state": {"method": "r²SCAN+rVV10", "program": "our DFT code", "energy_above_hull_meV_per_atom": 96, "magnetic_order": "none"}, "notes_on_the_results": {"notes": ["The highest energy at which Ba 5p holds most of the states is −11.30 eV, and the next band begins 1.30 eV above that."]}, "run_times": {"this_property": ["Our DFT code, r²SCAN+rVV10 single point with density of states, 2 runs (8 atoms, 144 k-points, 1,352-point k-mesh for the density of states): 28 to 31 s each on 16 vCPUs (AMD EPYC).", "Of these, the runs added for the analysis of the shells (methods run: r²SCAN+rVV10) used 8.3 vCPU-minutes.", "Of these, the runs added for the analysis of the band edges (methods run: r²SCAN+rVV10) used 7.5 vCPU-minutes.", "A calculation may also rest on runs that weren't added for it."]}}